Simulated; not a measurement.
{"material": "amorphous SiO₂/largely crystalline HfO₂ with an oxide layer of 75% Tc and 25% Ba", "family": "dipole layers between amorphous silica and largely crystalline hafnia", "design": {"dopant": "Tc", "codopant": "Ba", "share": 25}, "added_cations_1e14_per_cm2": {"Ba": 1.81, "Tc": 5.44}, "method": "Learned potentials made this structure. NEP89 quenched the two films, and PET-MAD relaxed them, and then, with every mass set to 25 u, melted the middle of the stack at 5000 K, held it at 3200 K for 4.5 ps, cooled it to 1400 K in 9 ps and then to 100 K, and relaxed it. r²SCAN at 500 eV (PAW, Γ point, dipole correction) then relaxed it for up to 12 steps, towards 0.12 eV/Å. Atoms tagged 0 stayed where the potentials put them, and those tagged 2 moved as one body. The undoped stacks' and crystalline oxides' values were calculated beforehand in the DFT code, with the same PAW files. A threshold shift is the vacuum step of a blank, which is the same stack with a layer of HfO₂, less this stack's. In trials with Tc alone, no chain of bonds joined the silica to the hafnia in 8 of 11 cells. The shift of such a cell is that of two separate faces with the oxide between them, and not of a bonded gate stack.", "check_against_measurements": "This method missed its check: for six elements, differences between mean shifts were 0.32 V off, where 0.25 was allowed and predicting no change gives 0.44. That supports a large change's direction, and not its size. The other quantities are unchecked. No measured shift was compared for Ba. No measured shift was compared for Tc.", "limits": "There is no silicon channel, gate metal or fixed charge, and the layer was put at the interface by hand. The potentials have no explicit long-range electrostatics. PET-MAD's energies favour large dipoles more than r²SCAN's do, so it probably exaggerates differences between layers. The slab's free faces can set its gap. The melt's height is fixed by an assumed volume for each oxide, which the added thickness mostly repeats.", "note": "This is one small glass. Its step scatters from glass to glass by 0.6 to 1.2 V, depending on the layer, so only the mean of many is a prediction. A state's shares are as the DFT code divides it among the atoms, and another division would give other shares.", "zero_of_the_shifts": "The blank only adds HfO₂ to HfO₂, which should shift nothing, yet its vacuum step lies 0.26 ± 0.05 V from that of the stack with no layer, for an unknown cause. So the zero of these shifts is unsure by about that much, and those from the blank were mostly more negative than the measured ones.", "r2SCAN": {"vacuum_step_hafnia_less_silica_eV": 0.076, "slab_gap_eV": 0.848, "highest_filled_state_shares": {"O": 0.95, "Si": 0.0, "Hf": 0.05, "Tc": 0.0, "Ba": 0.0}, "lowest_empty_state_shares": {"O": 0.49, "Si": 0.01, "Hf": 0.0, "Tc": 0.49, "Ba": 0.0}, "threshold_shift_V": -1.465, "largest_force_left_eV_per_angstrom": 0.554, "dopants": {"Ba": {"effective_coordination_number": 5.54, "oxygen_bond_angstrom": 2.713, "share_of_its_oxygens_on_Si": 0.5, "share_of_its_oxygens_on_Hf": 0.42}, "Tc": {"effective_coordination_number": 3.92, "oxygen_bond_angstrom": 1.716, "share_of_its_oxygens_on_Si": 0.12, "share_of_its_oxygens_on_Hf": 0.36}}, "Si_O_Si_bridges": 47, "oxygens_on_one_Si": 4, "O_O_bonds": 0}, "structure_from_the_learned_potentials": {"cell_angstrom": [10.5, 10.5, 32.0], "elements": "O O O Si O O Si Si O O O O O O Si O O Si Si O O O Si O O Si Si Si Si O O O Si Si O O O O O O O O O Si O Si O O O O O O Si Si Si O Si O Si O Si O O Si O Si Si O O O O O O O Hf O O O Hf O O O Hf O O O O Hf Hf Hf O Hf Hf Hf O Hf Hf O Hf O Hf Hf O O O Hf Hf O O O O O Hf O O O Hf O O O Hf Hf O Hf O Hf Hf O O O O O O O O O Hf O O O O O O O O O O O O Tc Tc O O O O O O O Ba O Tc O Tc O Ba O O O O O Tc O O Tc O", "tags": "0010101110110011100001100000111101010111100011001100110001111111000011002121222112111212221121211121112122122111121222122221211111122211222212121111111111111111111111111111111", "positions_angstrom": [[1.993, 1.491, 9.022], [4.124, 2.274, 7.625], [2.55, 7.401, 11.977], [9.264, 4.665, 6.1], [8.901, 8.759, 9.998], [5.684, 2.677, 5.593], [5.047, 9.044, 9.319], [4.732, 4.091, 14.859], [8.057, 0.599, 10.545], [8.797, 4.752, 7.655], [9.737, 7.302, 12.019], [0.699, 5.969, 10.16], [2.145, 7.383, 8.085], [10.11, 0.345, 8.777], [4.343, 4.332, 10.969], [2.42, 9.768, 12.106], [3.475, 3.543, 9.86], [0.971, 0.713, 8.014], [4.201, 2.12, 6.019], [4.209, 0.537, 5.657], [8.827, 8.846, 6.11], [5.433, 3.234, 11.434], [8.741, 10.228, 9.346], [0.707, 1.694, 6.731], [6.186, 9.282, 6.09], [2.077, 8.446, 6.852], [9.853, 7.606, 6.42], [4.667, 9.713, 6.478], [6.952, 10.366, 11.494], [5.808, 7.637, 8.943], [7.379, 6.802, 10.865], [6.745, 4.979, 9.008], [0.854, 7.152, 9.049], [9.072, 3.228, 11.487], [7.365, 2.613, 7.724], [3.28, 4.64, 12.123], [4.688, 10.034, 8.066], [3.624, 8.696, 9.949], [1.01, 5.43, 12.92], [1.05, 8.48, 10.041], [5.388, 1.889, 18.339], [10.065, 7.369, 8.046], [2.804, 2.816, 5.446], [7.881, 3.848, 8.642], [5.819, 9.832, 10.484], [6.283, 2.558, 12.636], [1.689, 9.894, 7.457], [1.978, 3.761, 7.723], [9.372, 4.809, 11.677], [4.926, 5.764, 10.548], [3.549, 8.567, 6.177], [7.71, 10.076, 8.113], [2.38, 8.646, 10.918], [0.02, 5.894, 11.696], [2.926, 2.761, 8.592], [8.186, 3.61, 5.427], [1.425, 3.113, 6.338], [7.649, 9.084, 12.239], [8.422, 7.957, 11.321], [3.181, 1.228, 15.139], [6.261, 6.305, 9.804], [10.296, 2.297, 11.795], [6.275, 0.903, 12.542], [2.557, 5.304, 13.4], [9.304, 6.249, 5.684], [7.235, 2.443, 6.102], [7.643, 9.903, 6.503], [7.726, 0.898, 5.811], [8.556, 3.199, 9.922], [4.481, 3.45, 16.344], [0.268, 4.088, 5.767], [0.856, 7.983, 5.869], [8.174, 4.848, 26.52], [9.276, 8.233, 22.819], [1.63, 3.095, 26.144], [2.911, 6.679, 14.223], [8.172, 1.349, 26.516], [0.158, 10.096, 24.759], [9.545, 8.346, 25.045], [4.033, 1.378, 22.962], [10.046, 4.71, 18.954], [0.156, 3.098, 24.757], [3.534, 1.325, 19.528], [1.334, 9.065, 21.907], [9.254, 4.886, 22.881], [2.881, 10.103, 24.561], [4.068, 8.578, 22.85], [1.63, 10.096, 26.146], [1.631, 6.595, 26.14], [6.881, 6.596, 26.148], [1.159, 3.498, 21.463], [7.903, 2.908, 22.443], [4.296, 8.348, 25.042], [2.792, 10.234, 22.428], [2.925, 8.348, 26.512], [0.156, 1.497, 21.376], [7.664, 6.582, 22.457], [7.194, 6.812, 18.213], [6.877, 3.095, 26.145], [9.216, 2.943, 20.947], [10.225, 4.908, 21.085], [2.82, 2.922, 22.493], [0.482, 1.347, 26.572], [7.379, 9.303, 17.059], [2.925, 4.845, 26.511], [9.544, 1.346, 25.045], [2.495, 2.651, 16.189], [5.733, 8.35, 26.573], [5.406, 3.095, 24.754], [9.772, 1.239, 17.796], [3.993, 2.948, 20.706], [7.123, 3.931, 17.306], [8.089, 10.178, 22.457], [2.883, 6.598, 24.556], [6.914, 1.237, 22.1], [5.409, 6.598, 24.758], [4.292, 1.345, 25.045], [0.484, 4.849, 26.57], [3.011, 7.814, 16.835], [8.132, 10.096, 24.561], [6.88, 10.096, 26.145], [9.542, 4.847, 25.045], [8.175, 8.346, 26.518], [5.176, 4.666, 21.198], [0.484, 8.344, 26.571], [5.149, 8.491, 21.221], [10.357, 8.183, 21.035], [9.314, 1.383, 23.005], [1.44, 8.65, 18.998], [6.634, 9.107, 19.717], [6.821, 8.568, 22.362], [8.131, 6.596, 24.562], [0.159, 6.596, 24.751], [5.732, 4.846, 26.569], [1.448, 1.329, 22.903], [4.835, 4.816, 18.849], [4.296, 4.846, 25.041], [5.73, 1.346, 26.571], [2.878, 3.092, 24.558], [2.923, 1.348, 26.52], [3.985, 4.626, 22.773], [8.128, 3.1, 24.561], [9.494, 10.271, 21.01], [5.411, 10.097, 24.752], [1.612, 9.062, 14.539], [0.867, 4.157, 16.459], [6.72, 3.564, 20.026], [9.9, 9.862, 15.807], [2.546, 2.152, 18.046], [3.011, 8.521, 18.354], [9.718, 1.003, 16.118], [0.864, 6.479, 20.976], [1.876, 0.91, 20.471], [8.176, 1.486, 15.519], [2.018, 5.843, 18.325], [7.8, 3.003, 12.508], [5.282, 5.466, 14.454], [0.577, 1.862, 15.344], [1.903, 1.756, 12.76], [4.373, 9.015, 13.962], [5.958, 3.559, 18.44], [4.149, 10.204, 20.762], [0.542, 5.364, 17.666], [10.285, 6.676, 16.941], [5.537, 0.549, 15.665], [2.94, 4.077, 14.476], [3.694, 10.116, 18.087], [4.059, 7.687, 19.477], [5.473, 2.82, 14.026], [9.304, 8.47, 19.012], [7.657, 8.401, 18.484], [8.761, 6.522, 20.865], [5.798, 6.55, 21.202], [2.828, 8.422, 13.596], [6.731, 4.588, 22.457]]}, "structure_after_r2SCAN": {"cell_angstrom": [10.5, 10.5, 32.0], "elements": "O O O Si O O Si Si O O O O O O Si O O Si Si O O O Si O O Si Si Si Si O O O Si Si O O O O O O O O O Si O Si O O O O O O Si Si Si O Si O Si O Si O O Si O Si Si O O O O O O O Hf O O O Hf O O O Hf O O O O Hf Hf Hf O Hf Hf Hf O Hf Hf O Hf O Hf Hf O O O Hf Hf O O O O O Hf O O O Hf O O O Hf Hf O Hf O Hf Hf O O O O O O O O O Hf O O O O O O O O O O O O Tc Tc O O O O O O O Ba O Tc O Tc O Ba O O O O O Tc O O Tc O", "tags": "0010101110110011100001100000111101010111100011001100110001111111000011002121222112111212221121211121112122122111121222122221211111122211222212121111111111111111111111111111111", "positions_angstrom": [[1.993, 1.491, 9.022], [4.124, 2.274, 7.625], [2.826, 7.362, 12.216], [9.264, 4.665, 6.1], [8.905, 8.796, 10.005], [5.684, 2.677, 5.593], [5.049, 9.066, 9.338], [4.29, 4.222, 14.619], [8.03, 0.642, 10.533], [8.797, 4.752, 7.655], [9.677, 7.343, 11.996], [0.619, 5.942, 10.11], [2.145, 7.383, 8.085], [10.11, 0.345, 8.777], [4.262, 4.392, 10.929], [2.324, 9.677, 12.223], [3.526, 3.562, 9.782], [0.971, 0.713, 8.014], [4.201, 2.12, 6.019], [4.209, 0.537, 5.657], [8.827, 8.846, 6.11], [5.34, 3.296, 11.435], [8.726, 10.259, 9.353], [0.707, 1.694, 6.731], [6.186, 9.282, 6.09], [2.077, 8.446, 6.852], [9.853, 7.606, 6.42], [4.667, 9.713, 6.478], [6.915, 10.446, 11.5], [5.823, 7.678, 8.931], [7.334, 6.845, 10.871], [6.757, 5.006, 8.997], [0.854, 7.152, 9.049], [8.988, 3.275, 11.537], [7.365, 2.613, 7.724], [3.055, 4.673, 11.908], [4.688, 10.034, 8.066], [3.664, 8.674, 10.037], [1.048, 5.674, 12.838], [1.138, 8.359, 10.175], [4.966, 2.411, 18.481], [10.065, 7.369, 8.046], [2.804, 2.816, 5.446], [7.881, 3.848, 8.642], [5.784, 9.919, 10.483], [6.185, 2.652, 12.639], [1.689, 9.894, 7.457], [1.978, 3.761, 7.723], [9.364, 4.83, 11.728], [4.894, 5.8, 10.495], [3.549, 8.567, 6.177], [7.71, 10.076, 8.113], [2.474, 8.511, 11.056], [-0.016, 5.945, 11.674], [2.926, 2.761, 8.592], [8.186, 3.61, 5.427], [1.425, 3.113, 6.338], [7.602, 9.147, 12.224], [8.374, 8.008, 11.317], [2.838, 1.598, 15.18], [6.25, 6.33, 9.785], [10.131, 2.253, 11.874], [6.229, 1.002, 12.539], [2.677, 5.611, 13.243], [9.304, 6.249, 5.684], [7.235, 2.443, 6.102], [7.643, 9.903, 6.503], [7.726, 0.898, 5.811], [8.515, 3.234, 9.957], [4.204, 3.893, 16.197], [0.268, 4.088, 5.767], [0.856, 7.983, 5.869], [7.491, 5.339, 26.604], [8.631, 8.726, 22.919], [0.946, 3.586, 26.228], [2.407, 6.935, 14.497], [7.488, 1.839, 26.6], [-0.525, 10.587, 24.842], [8.861, 8.836, 25.129], [3.373, 1.873, 23.019], [9.735, 5.222, 18.963], [-0.527, 3.588, 24.841], [3.043, 1.841, 19.655], [0.711, 9.66, 21.811], [8.581, 5.367, 22.942], [2.198, 10.594, 24.645], [3.394, 9.057, 22.926], [0.947, 10.587, 26.23], [0.947, 7.085, 26.224], [6.198, 7.086, 26.232], [0.492, 4.024, 21.591], [7.279, 3.427, 22.516], [3.613, 8.839, 25.126], [2.167, 10.735, 22.52], [2.241, 8.839, 26.596], [-0.481, 1.982, 21.435], [7.003, 7.055, 22.557], [6.708, 7.249, 18.242], [6.194, 3.586, 26.228], [8.588, 3.437, 20.993], [9.576, 5.404, 21.137], [2.141, 3.407, 22.574], [-0.202, 1.838, 26.656], [6.976, 9.767, 17.21], [2.241, 5.336, 26.594], [8.861, 1.837, 25.129], [2.13, 3.066, 16.18], [5.05, 8.84, 26.656], [4.723, 3.586, 24.838], [9.3, 2.022, 18.086], [3.403, 3.5, 20.784], [6.749, 4.364, 17.49], [7.426, 10.708, 22.539], [2.2, 7.088, 24.64], [6.272, 1.761, 22.145], [4.726, 7.088, 24.842], [3.608, 1.836, 25.128], [-0.2, 5.34, 26.654], [2.783, 8.334, 16.84], [7.449, 10.587, 24.645], [6.196, 10.587, 26.228], [8.859, 5.337, 25.129], [7.491, 8.837, 26.602], [4.516, 5.182, 21.368], [-0.2, 8.834, 26.655], [4.527, 8.979, 21.346], [9.692, 8.672, 21.188], [8.661, 1.896, 23.071], [1.075, 9.364, 18.799], [6.15, 9.498, 19.824], [6.178, 9.077, 22.47], [7.448, 7.087, 24.646], [-0.524, 7.086, 24.834], [5.049, 5.337, 26.653], [0.778, 1.802, 22.985], [4.341, 5.284, 18.766], [3.612, 5.337, 25.124], [5.047, 1.836, 26.655], [2.194, 3.582, 24.641], [2.24, 1.838, 26.604], [3.298, 5.129, 22.881], [7.445, 3.59, 24.644], [8.821, 10.769, 21.086], [4.727, 10.588, 24.836], [1.25, 9.376, 14.563], [0.864, 4.824, 16.595], [6.166, 4.14, 20.234], [9.751, 10.389, 16.45], [2.205, 2.548, 18.022], [2.672, 9.09, 18.34], [9.375, 1.515, 16.478], [0.207, 6.983, 21.098], [1.351, 1.592, 20.573], [7.856, 1.744, 15.711], [1.616, 6.61, 18.572], [7.689, 3.147, 12.548], [4.419, 5.602, 13.804], [0.168, 2.387, 15.618], [1.82, 1.909, 12.736], [3.97, 9.258, 14.414], [5.534, 4.069, 18.602], [3.552, 10.688, 20.835], [0.283, 5.97, 17.77], [9.963, 7.201, 16.978], [5.171, 0.978, 15.976], [2.602, 4.172, 14.27], [3.476, 10.638, 18.137], [3.565, 8.202, 19.554], [5.34, 3.058, 14.0], [8.844, 8.858, 19.142], [7.191, 8.809, 18.609], [8.071, 6.976, 20.939], [5.163, 7.045, 21.321], [2.533, 8.581, 13.862], [6.043, 5.077, 22.625]]}, "run_times": ["melt and quench of 2 cells with the learned potential PET-MAD, 64 runs (175 atoms): 2,248 to 10,662 s each on 4 vCPUs (AMD EPYC, Intel Xeon).", "r²SCAN relaxation, 127 runs (175 atoms): 218 to 2,602 s each on 16 vCPUs (AMD EPYC, Intel Xeon).", "HSE06 single point, 2 runs (175 atoms): 895 to 1,028 s each on 16 vCPUs (AMD EPYC)."]}